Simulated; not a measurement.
{"reaction": "Co(EtCp)2 + HF → Co(EtCp)F + EtCpH", "what": "Exchange of EtCp in bis(ethylcyclopentadienyl)cobalt with HF, in the gas", "ligands": {"EtCp": "ethylcyclopentadienyl"}, "about": "Each species is calculated as one uncharged molecule in vacuum, in its lowest form found, whatever its form in a real solid, liquid or vapour. Molecules are chosen to fill series, and some have never been made.", "series": ["Exchange of EtCp in M(EtCp)2 with HF, in the gas", "Exchange of X in CoX2 with HF, in the gas", "Exchange of EtCp in Co(EtCp)2 with a co-reactant, in the gas"], "method": {"program": "The DFT code, in Gaussian basis sets, with all electrons and scalar relativity (X2C).", "structures": "Shapes, conformers and spins were searched with the learned potential OrbMol-v2. The lowest few of each spin were then relaxed in PBE0-D3(BJ), which also gave the harmonic vibrations. That used x2c-TZVPPall on C and H, and the energies' basis on other atoms.", "energies": "Single points on those structures, each with a search for lower electronic states, in x2c-TZVPPall (quadruple zeta from K on) with added diffuse functions, and with no counterpoise correction. Open shells are unrestricted, and so is a singlet where that lowers it. Each species has the spin that is lowest in ωB97M-V, which is the main method. ωB97M(2) is a double hybrid. Its second-order term can fail badly for a partly filled d shell, above all in the first row.", "thermal_terms": "An ideal gas at 1 bar, of rigid rotors with PBE0-D3(BJ)'s unscaled harmonic vibrations. The entropy of modes under about 100 cm⁻¹ is damped by Grimme's formula. Only one conformer counts, so entropies and free energies of floppy molecules are rough. All the methods share these terms, and the spin–orbit shift.", "charges_and_bond_orders": "Intrinsic charges and spin populations come from the DFT code's own form of intrinsic atomic orbitals, and bond orders are Wiberg–Mayer indices in similar orbitals.", "spin_orbit_coupling": "Only degenerate radicals' first-order lowering is counted, from their PBE0 orbitals, or for a free atom from the DFT code's built-in PBE atom."}, "check_against_measurements": "This reaction counts as unchecked, as the check had too few cases like it. On 30 measured exchange enthalpies (nearly all the mean, per ligand, of replacing all of a centre's halides, methyls or hydrides with HF or water), ωB97M-V is off by a mean of 5 kJ/mol (11%), and passes the marks that were set beforehand.", "check_of_the_search": "Of 139 random reactions that were searched again, with 2.5 times the effort and other random starts, 0 of 263 species and 2 of 32 saddles came out over 4 kJ/mol lower. The largest fall in a barrier was 41 kJ/mol (13%). The reaction enthalpies moved by a mean of 0.1 kJ/mol (0.04%). That leaves out 1 whose repeat hadn't ended.", "doubts": ["Some of these results are doubtful; see the notes after them."], "products_less_reactants": {"enthalpy_at_298_K_kJ_per_mol": {"ωB97M-V": 56.3, "PBE0-D3(BJ)": 58.8, "r²SCAN-D4": 98.7, "ωB97M(2)": 201.2}, "agreement": "The 4 values agree on its sign. They span 145 kJ/mol, or 257% of ωB97M-V's.", "its_parts_kJ_per_mol": {"ωB97M-V electronic energy": 55.4, "spin–orbit shift": 0.0, "PBE0-D3(BJ) zero-point energy": 3.3, "heating to 298 K": -2.3}, "PBE0-D3(BJ)_entropy_at_298_K_J_per_mol_K": 83, "ωB97M-V_Gibbs_energy_at_1_bar_kJ_per_mol": {"298 K": 31, "500 K": 16, "700 K": 2}, "D3(BJ)_dispersion's_part_of_PBE0's_value_kJ_per_mol": 23.0}, "barrier": {"path": "One step, in the reactant's spin, in which one molecule of the co-reactant binds to the centre, and passes a hydrogen to the leaving ligand's donor atom. No other mechanism was searched, and one may be faster. No saddle in the product's spin was searched, nor the crossing to it, so the real rate may be higher or lower by powers of ten. Any complex of the two reactants isn't calculated here. Where a Lewis acid meets a base such as NH3 or H2O, the barrier from their complex can be higher by 100 kJ/mol or more.", "search": "It's the lowest found in 40 tries with the learned potential OrbMol-v2, refined in PBE0-D3(BJ). Only the potential's own saddle, which lies close by, was followed downhill to both sides.", "check_against_measurements": "This kind of step is unchecked, as the check had no such case. A check on 9 measured activation energies (of β-hydride elimination from alkyls of B, Al and Ga, and of the decay of SiH4, Si2H6 and GeH4) missed its marks, as only 5 gave a saddle in PBE0. With ωB97M-V added for such saddles, 9 of the same cases give one, and ωB97M-V is off by a mean of 10 kJ/mol (6.3%), and most on Si2H6, whose saddle lies under its products. Its changes between like molecules are 83% off, and too few are clear for a verdict.", "notes": ["The saddle is a doublet, and leads to products of that spin or to their complex. Reaching the quartet product needs a change of spin, and a saddle in that spin may lie lower."], "from_the_separate_reactants_to_the_saddle_without_tunnelling": {"enthalpy_at_298_K_kJ_per_mol": {"ωB97M-V": 77.8, "PBE0-D3(BJ)": 72.9, "r²SCAN-D4": 64.3, "ωB97M(2)": 138.7}, "agreement": "The 4 values agree on its sign. They span 74 kJ/mol, or 96% of ωB97M-V's.", "its_parts_kJ_per_mol": {"ωB97M-V electronic energy": 86.4, "spin–orbit shift": 0.0, "PBE0-D3(BJ) zero-point energy": -4.4, "heating to 298 K": -4.3}, "PBE0-D3(BJ)_entropy_at_298_K_J_per_mol_K": -131, "ωB97M-V_Gibbs_energy_at_1_bar_kJ_per_mol": {"298 K": 117, "500 K": 146, "700 K": 176}, "D3(BJ)_dispersion's_part_of_PBE0's_value_kJ_per_mol": -3.1}, "saddle_in_PBE0-D3(BJ)": {"imaginary_wavenumber_cm⁻¹": 839, "breaking": [{"bond": "F–H", "length_Å": 1.164, "order": 0.37}, {"bond": "Co–C", "length_Å": 3.128, "order": 0.03}], "forming": [{"bond": "C–H", "length_Å": 1.388, "order": 0.37}, {"bond": "Co–F", "length_Å": 1.918, "order": 0.27}], "moving_hydrogen's_intrinsic_charge_e": 0.37, "centre's_intrinsic_charge_e": 1.01, "atoms_Å": "Co 0.000 0.000 0.000; C -0.641 -2.283 2.041; C -0.502 -0.892 2.344; C 0.432 -0.295 3.342; C 1.880 -0.737 3.179; C -1.435 -0.196 1.551; C -2.237 -1.166 0.843; C -1.785 -2.417 1.170; H -0.223 -3.078 2.645; H 0.086 -0.564 4.347; H 0.368 0.795 3.279; H 2.515 -0.284 3.942; H 1.975 -1.821 3.265; H 2.261 -0.452 2.196; H -1.708 0.838 1.716; H -3.037 -0.933 0.156; H -2.138 -3.350 0.754; C 1.563 1.309 -0.515; C 1.042 0.646 -1.678; C 1.832 -0.247 -2.577; C 0.998 -1.249 -3.356; C -0.315 1.026 -1.823; C -0.658 1.830 -0.715; C 0.517 2.024 0.081; H 2.572 1.216 -0.144; H 2.399 0.384 -3.272; H 2.574 -0.776 -1.974; H 0.286 -0.751 -4.017; H 0.439 -1.894 -2.676; H 1.635 -1.880 -3.977; H -0.989 0.687 -2.594; H -1.635 2.239 -0.506; H 0.570 2.586 1.000; F 0.769 -1.757 0.017; H 0.222 -2.166 0.959"}}, "rates": {"method": "Transition-state theory for this one path, with no tunnelling or recrossing, for a free precursor molecule in 100 Pa of the co-reactant. It's capped where the step or its reverse would outrun the collisions of hard spheres 5 Å across. Where the two bind by over about 90 kJ/mol, most of the precursor can be held as their complex, and reacts more slowly than this. No saddle in the product's spin was searched, nor the crossing to it, so the real rate may be higher or lower by powers of ten. It's the forward rate alone, in the high-pressure limit, so a small molecule at a reactor's pressure can be far slower, and a surface far faster. The rates aren't checked against measurements, and an error of 10 kJ/mol changes one 8-fold at 300 °C. The methods share their entropies, whose error can be tenfold too, and isn't in the spread.", "200 °C": {"log10_of_the_rate_per_s": {"ωB97M-V": -5.7, "PBE0-D3(BJ)": -5.2, "r²SCAN-D4": -4.2, "ωB97M(2)": -12.4}, "spread_across_methods_in_powers_of_ten": 8.2, "in_ωB97M-V": {"set_by": "the saddle", "ΔH_kJ_per_mol": 77, "log10_of_the_prefactor_of_exp(−ΔH/RT)_per_s": 2.8}}, "300 °C": {"log10_of_the_rate_per_s": {"ωB97M-V": -4.2, "PBE0-D3(BJ)": -3.8, "r²SCAN-D4": -3.0, "ωB97M(2)": -9.8}, "spread_across_methods_in_powers_of_ten": 6.8, "in_ωB97M-V": {"set_by": "the saddle", "ΔH_kJ_per_mol": 77, "log10_of_the_prefactor_of_exp(−ΔH/RT)_per_s": 2.8}}, "400 °C": {"log10_of_the_rate_per_s": {"ωB97M-V": -3.2, "PBE0-D3(BJ)": -2.8, "r²SCAN-D4": -2.1, "ωB97M(2)": -7.9}, "spread_across_methods_in_powers_of_ten": 5.8, "in_ωB97M-V": {"set_by": "the saddle", "ΔH_kJ_per_mol": 77, "log10_of_the_prefactor_of_exp(−ΔH/RT)_per_s": 2.8}}}, "species": [{"species": "Co(EtCp)2", "name": "bis(ethylcyclopentadienyl)cobalt", "formula": "C14H18Co", "spin": "doublet", "⟨S²⟩_in_ωB97M-V": 0.77, "spins_tried": ["doublet", "quartet"], "electronic_energies_of_other_low_spins_over_this_one_kJ_per_mol": {"quartet": {"ωB97M-V": 18.5, "PBE0-D3(BJ)": 21.3, "r²SCAN-D4": 62.9, "ωB97M(2)": 144.6}}, "starts_relaxed": {"by the learned potential": 90, "by DFT, until clearly higher": 4}, "in_PBE0-D3(BJ)": {"bonds_to_the_centre": [{"ligand": "EtCp", "count": 2, "binds": "by 5 of its 5 possible donor atoms", "distances_Å": {"Co–C": [2.072, 2.088, 2.104, 2.121, 2.134]}, "sum_of_those_bonds'_orders": 1.22, "ligand's_intrinsic_charge_e": -0.46}], "angles_degrees": {"EtCp–Co–EtCp": [179]}, "centre's_charge_e": {"intrinsic": 0.92, "Bader": 0.74}, "centre's_intrinsic_spin_population": 0.9, "dipole_moment_D": 0.59, "highest_filled_level_eV": -4.26, "orbital_gap_eV": 3.22, "zero_point_energy_kJ_per_mol": 736.6, "entropy_at_298_K_J_per_mol_K": 504, "strongest_harmonic_infrared_bands_[cm⁻¹,km/mol]": [[809, 130], [1055, 24], [3032, 50], [3053, 45], [3128, 108]], "atoms_Å": "Co 0.000 0.000 0.000; C 0.331 -1.594 1.360; C -0.341 -0.499 1.999; C 0.154 0.222 3.211; C -0.480 1.583 3.436; C -1.603 -0.340 1.367; C -1.646 -1.228 0.272; C -0.461 -2.032 0.293; H 1.306 -1.969 1.630; H 1.241 0.323 3.144; H -0.030 -0.412 4.086; H -0.051 2.073 4.311; H -0.329 2.232 2.572; H -1.556 1.497 3.601; H -2.345 0.404 1.609; H -2.449 -1.312 -0.444; H -0.212 -2.806 -0.415; C 0.260 2.055 -0.461; C 1.519 1.418 -0.205; C 2.503 1.850 0.835; C 3.529 0.794 1.207; C 1.711 0.425 -1.201; C 0.532 0.358 -1.970; C -0.353 1.397 -1.534; H -0.159 2.864 0.117; H 3.020 2.743 0.467; H 1.958 2.171 1.727; H 4.150 0.525 0.351; H 3.042 -0.116 1.561; H 4.192 1.156 1.994; H 2.559 -0.236 -1.284; H 0.336 -0.336 -2.773; H -1.333 1.602 -1.937"}}, {"species": "HF", "name": "hydrogen fluoride", "formula": "HF", "smiles": "F", "spin": "singlet"}, {"species": "Co(EtCp)F", "name": "(ethylcyclopentadienyl)fluorocobalt", "formula": "C7H9CoF", "spin": "quartet", "⟨S²⟩_in_ωB97M-V": 3.764, "spins_tried": ["doublet", "quartet"], "electronic_energies_of_other_low_spins_over_this_one_kJ_per_mol": {"broken-symmetry doublet (a mixture of spins, with ⟨S²⟩ = 1.19 in ωB97M-V)": {"ωB97M-V": 61.7, "PBE0-D3(BJ)": 57.4, "r²SCAN-D4": 30.8, "ωB97M(2)": 12.8}}, "starts_relaxed": {"by the learned potential": 66, "by DFT, until clearly higher": 4}, "in_PBE0-D3(BJ)": {"bonds_to_the_centre": [{"ligand": "EtCp", "count": 1, "binds": "by 5 of its 5 possible donor atoms", "distances_Å": {"Co–C": [2.144, 2.144, 2.211, 2.213, 2.272]}, "sum_of_those_bonds'_orders": 0.9, "ligand's_intrinsic_charge_e": -0.6}, {"ligand": "F", "count": 1, "distances_Å": {"Co–F": 1.774}, "bond_order": 0.5, "relaxed_force_constant_N_per_m": 344, "ligand's_intrinsic_charge_e": -0.72}], "angles_degrees": {"EtCp–Co–F": [160]}, "centre's_charge_e": {"intrinsic": 1.31, "Bader": 1.14}, "centre's_intrinsic_spin_population": 2.61, "dipole_moment_D": 3.23, "highest_filled_level_eV": -6.55, "orbital_gap_eV": 4.28, "zero_point_energy_kJ_per_mol": 372.4, "entropy_at_298_K_J_per_mol_K": 422, "strongest_harmonic_infrared_bands_[cm⁻¹,km/mol]": [[645, 106], [822, 83], [870, 23], [3038, 22], [3128, 52]], "atoms_Å": "Co 0.000 0.000 0.000; C -0.861 0.614 1.944; C -1.951 0.181 1.150; C -3.125 1.010 0.739; C -3.425 0.958 -0.753; C -1.700 -1.169 0.796; C -0.471 -1.571 1.380; C 0.054 -0.461 2.094; H -0.746 1.606 2.355; H -4.004 0.675 1.300; H -2.946 2.044 1.045; H -3.650 -0.059 -1.077; H -4.287 1.582 -0.997; H -2.572 1.311 -1.335; H -2.333 -1.787 0.177; H -0.025 -2.552 1.308; H 0.970 -0.443 2.663; F 0.430 0.780 -1.535"}}, {"species": "EtCpH", "name": "1-ethylcyclopentadiene", "formula": "C7H10", "smiles": "CCC1=CC=CC1", "spin": "singlet"}], "notes_on_the_results": {"doubts": ["The reaction energy by ωB97M(2) lies 103 kJ/mol outside the range of ωB97M-V, PBE0-D3(BJ) and r²SCAN-D4. Either side may be wrong, as where one determinant describes a species badly.", "The barrier by ωB97M(2) lies 61 kJ/mol outside the range of ωB97M-V, PBE0-D3(BJ) and r²SCAN-D4. Either side may be wrong, as where one determinant describes a species badly.", "In ωB97M-V the quartet of Co(EtCp)2 is only 18 kJ/mol higher, which is too little to be sure of its spin."]}, "run_times": ["search over shapes, conformers and spins, with the learned potential OrbMol-v2, 4 runs (2 to 33 atoms): 10 to 649 s each on 4 vCPUs (AMD EPYC).", "PBE0-D3(BJ) relaxations and vibrations, in the DFT code (33 atoms): 2,020 s on 16 vCPUs (AMD EPYC).", "single points in four functionals, with PBE0's charges and bond orders, in the DFT code, 3 runs (33 to 35 atoms): 584 to 701 s each on 16 vCPUs (AMD EPYC).", "PBE0-D3(BJ) relaxations and vibrations, in the DFT code (2 atoms): 4 s on 4 vCPUs (AMD EPYC).", "single points in four functionals, with PBE0's charges and bond orders, in the DFT code (2 atoms): 9 s on 4 vCPUs (AMD EPYC).", "PBE0-D3(BJ) relaxations and vibrations, in the DFT code, 2 runs (17 to 18 atoms): 26 to 1,866 s each on 8 vCPUs (AMD EPYC).", "single points in four functionals, with PBE0's charges and bond orders, in the DFT code, 3 runs (17 to 18 atoms): 40 to 594 s each on 8 vCPUs (AMD EPYC).", "search for the saddle point, with the learned potential OrbMol-v2 (35 atoms): 1,165 s on 4 vCPUs (AMD EPYC).", "PBE0-D3(BJ) saddle search and vibrations, in the DFT code (35 atoms): 839 s on 16 vCPUs (AMD EPYC)."]}